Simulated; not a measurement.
{"formula": "Y2CrFe", "space_group": "R3m", "property": "magnetocrystalline anisotropy and orbital moments", "method": {"name": "r²SCAN with spin–orbit coupling, in the projected form, by second variation, summed by tetrahedra", "program": "dft", "known_error": "On 20 ferromagnetic metals in our tests, given their measured structures and orders, it had the measured easy direction for 16 and the anisotropy constant within a factor of two for 10, but another order can reverse its sign. r²SCAN has no unique form for spins that can tilt. On 60 random magnets with small cells, in the DFT code but with smearing, older PAW data and coarser k-meshes, the spin–orbit part in its multicollinear form, which we trust less, differed from the projected form's by a median of 21%, and had the other sign for 6. In the projected form, second variation came within 10% of self-consistent runs for 56 of the 58 of those that had both."}, "notes": ["The anisotropy is for 0 K, and includes the dipolar energy. We haven't tested the orbital moments against measurements.", "An element's sites are numbered as they come in the structure.", "The remaining notes are on the crystal's structure and ground state.", "r²SCAN puts the magnetic metals Cr, Fe and Co too low in energy beside many of their compounds, so one that has been made can seem unstable, most of all where that element is among its competing phases.", "r²SCAN can give a metal moments that are too large, or that the real one lacks, and can choose the wrong order."], "caution": "Some of these results are doubtful; see the notes after them.", "values": {"anisotropy_constant_MJ_per_m3": 0.18, "anisotropy_energy_meV_per_magnetic_atom": 0.056, "easy_axis": "c", "direction_is_clear_of_the_k_point_error": true, "orbital_moments_μB": {"spins along c": {"Y1": -0.006, "Y2": -0.005, "Cr": -0.017, "Fe": 0.035}, "spins along a": {"Y1": -0.002, "Y2": -0.006, "Cr": -0.018, "Fe": 0.049}}}, "structure": {"cell": {"a": 3.938, "c": 21.709}, "sites": [["Y", "3a", 0, 0, 0], ["Y", "3a", 0, 0, 0.1954], ["Cr", "3a", 0, 0, 0.4269], ["Fe", "3a", 0, 0, 0.7733]], "relaxed_in": "r²SCAN", "starting_structure": "a calculated one from the Alexandria database"}, "ground_state": {"method": "r²SCAN", "program": "dft", "energy_above_hull_meV_per_atom": 227, "magnetic_order": "antiferromagnetic", "kind_of_order_is_decided_in_this_method": false}, "notes_on_the_results": {"notes": ["In the calculated order, spins are opposed in all of the Cr–Fe pairs at 2.29 Å. The real crystal's pattern can be another.", "Spin–orbit coupling is added to the collinear state by second variation. In r²SCAN the spin moments within atomic spheres are Y1 ±0.10, Y2 ±0.12, Cr ±2.61, Fe ±2.28 μB. The magnetic atoms are taken to be those of Cr and Fe.", "The easy axis is c. Spins at right angles to it, along a, cost 0.056 meV per magnetic atom more, so K = 0.185 MJ/m³, to within about 0.004 from the k-points and how they are summed.", "In meV per magnetic atom, the energy along a less that along c is made of +0.012 from spin–orbit coupling in second variation with smearing, −0.002 from removing the smearing and +0.045 from the dipolar fields between the atoms (without a sample's shape). Half the change in each element's spin–orbit energy is Y +0.021, Cr +0.024, Fe −0.033. That splits what two elements cause together equally between them, and would add up to the first part if second order were exact.", "Orbital moments are means over a site's atoms, projected on orthogonalised (Löwdin) atomic orbitals, in second variation, and positive where parallel to the atom's spin.", "The elements' parts nearly cancel, so second variation may be far off a self-consistent result.", "The dipolar part is summed over the spin density of the run without spin–orbit coupling. It leaves out each atom's field on itself, taking an atom to be all the points that lie nearest to it. With touching spheres as the atoms, it would be +0.057 meV per magnetic atom, in place of +0.045.", "In its projected form, r²SCAN sees the spin density only along the direction that is being tested, so a tilt of the spins away from that direction has no exchange field.", "The finest k-mesh has 1,600 points. The directions' energies are summed on it by tetrahedra, which have no smearing but converge more slowly with the k-mesh. The density, the spin and orbital moments and the elements' shares have a Gaussian smearing of 0.1 eV. The PAW data and the cutoff, of 561 eV, are the defaults of the DFT code.", "The remaining notes are on the crystal's structure and ground state.", "The magnetic order is undecided, since the lowest states are too close to rank with confidence."]}, "run_times": {"this_property": ["r²SCAN single point (8 atoms, 200 k-points, spin-polarised): 35 s on 4 vCPUs (Intel Xeon).", "NumPy and SciPy, dipolar sum over the spin density: 5 s on 4 vCPUs (Intel Xeon).", "r²SCAN single point with force-theorem magnetic anisotropy, continued from the converged state, 2 runs (8 atoms, 200 k-points, spin-polarised): 52 s and 3.3 min (1,600-point k-mesh for the non-self-consistent bands) on 4 vCPUs (Intel Xeon).", "Together these used 19 vCPU-minutes."]}}